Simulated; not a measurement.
{"reaction": "WOF4(OMe2) → WOF4 + Me2O", "what": "Loss of OMe2 from (dimethyl ether)tetrafluorooxotungsten as a neutral molecule, in the gas", "ligands": {"OMe2": "dimethyl ether"}, "about": "Each species is calculated as one uncharged molecule in vacuum, in its lowest form found, whatever its form in a real solid, liquid or vapour. Molecules are chosen to fill series, and some have never been made.", "series": ["Loss of L from WOF4L as a neutral molecule, in the gas"], "method": {"program": "The DFT code, in Gaussian basis sets, with all electrons and scalar relativity (X2C).", "structures": "Shapes, conformers and spins were searched with the learned potential OrbMol-v2. The lowest few of each spin were then relaxed in PBE0-D3(BJ), which also gave the harmonic vibrations. That used x2c-TZVPPall on C and H, and the energies' basis on other atoms.", "energies": "Single points on those structures, each with a search for lower electronic states, in x2c-TZVPPall (quadruple zeta from K on) with added diffuse functions, and with no counterpoise correction. Open shells are unrestricted, and so is a singlet where that lowers it. Each species has the spin that is lowest in ωB97M-V, which is the main method. ωB97M(2) is a double hybrid.", "CCSD(T)": "On restricted Hartree–Fock orbitals, in x2c-TZVPPall, plus MP2's change on going to x2c-QZVPPall with added diffuse functions. Hf to Hg instead have cc-pwCVTZ-PP and cc-pwCVQZ-PP, with core potentials. The valence is correlated, with any shells just under it, and the rest is frozen. It isn't extrapolated to a complete basis.", "thermal_terms": "An ideal gas at 1 bar, of rigid rotors with PBE0-D3(BJ)'s unscaled harmonic vibrations. The entropy of modes under about 100 cm⁻¹ is damped by Grimme's formula. Only one conformer counts, so entropies and free energies of floppy molecules are rough. All the methods share these terms, and the spin–orbit shift.", "charges_and_bond_orders": "Intrinsic charges and spin populations come from the DFT code's own form of intrinsic atomic orbitals, and bond orders are Wiberg–Mayer indices in similar orbitals.", "spin_orbit_coupling": "Its shift is that of self-consistent two-component PBE0, in a triple-zeta basis with spin–orbit core potentials on heavy atoms. A light degenerate radical has its first-order lowering instead, and a free F, Cl or Br atom has its hydride's shift plus that lowering (an atom's from the DFT code's built-in PBE atom)."}, "check_against_measurements": "On 25 measured binding enthalpies of neutral ligands (mostly CO on transition metals, and amines and ethers on group 13), ωB97M-V is off by a mean of 13 kJ/mol (12%), and misses the marks that were set beforehand. Its changes between like molecules are 52% off, and 23 of the 27 clear ones have the right sign. The other methods' mean errors are PBE0-D3(BJ) 14% (a miss), r²SCAN-D4 17% (a miss), ωB97M(2) 27% (a miss), CCSD(T) 9.9% on 18. CCSD(T)'s leaves out 2 cases with a free Cu atom or opposed spins, withheld by a rule made after this check showed that such values can be far off.", "check_of_the_search": "Of 139 random reactions that were searched again, with 2.5 times the effort and other random starts, 0 of 263 species and 2 of 32 saddles came out over 4 kJ/mol lower. The largest fall in a barrier was 41 kJ/mol (13%). The reaction enthalpies moved by a mean of 0.1 kJ/mol (0.04%). That leaves out 1 whose repeat hadn't ended.", "products_less_reactants": {"enthalpy_at_298_K_kJ_per_mol": {"ωB97M-V": 88.7, "PBE0-D3(BJ)": 77.2, "r²SCAN-D4": 83.1, "ωB97M(2)": 92.5, "CCSD(T)": 94.0}, "agreement": "The 5 values agree on its sign. They span 17 kJ/mol, or 19% of ωB97M-V's.", "its_parts_kJ_per_mol": {"ωB97M-V electronic energy": 96.4, "spin–orbit shift": -0.5, "PBE0-D3(BJ) zero-point energy": -6.8, "heating to 298 K": -0.5}, "PBE0-D3(BJ)_entropy_at_298_K_J_per_mol_K": 152, "ωB97M-V_Gibbs_energy_at_1_bar_kJ_per_mol": {"298 K": 43, "500 K": 12, "700 K": -19}, "D3(BJ)_dispersion's_part_of_PBE0's_value_kJ_per_mol": 13.9}, "the_broken_bond_in_PBE0-D3(BJ)": {"ligand": "OMe2", "distances_Å": {"W–O": 2.365}, "bond_order": 0.18, "relaxed_force_constant_N_per_m": 67, "ligand's_intrinsic_charge_e": 0.12, "ligand's_Bader_charge_e": 0.07, "electronic_energy_to_part_the_unrelaxed_fragments_kJ_per_mol": 102, "their_relaxation_afterwards_kJ_per_mol": {"the rest": -14, "the ligand": -3}}, "ceilings_on_the_rate": {"method": "A rough ceiling, as no path was searched: the equilibrium constant, times the rate at which the two products would rejoin if every collision of hard spheres 5 Å across did so, and at most kT/h. A barrier to rejoining, a change of spin or the need to line up makes the real rate lower, perhaps by powers of ten. It's the forward rate alone, in the high-pressure limit, so a small molecule at a reactor's pressure can be far slower, and a surface far faster. The rates aren't checked against measurements, and an error of 10 kJ/mol changes one 8-fold at 300 °C. The methods share their entropies, whose error can be tenfold too, and isn't in the spread.", "200 °C": {"log10_of_the_rate_per_s": {"ωB97M-V": 8.0, "PBE0-D3(BJ)": 9.3, "r²SCAN-D4": 8.6, "ωB97M(2)": 7.6, "CCSD(T)": 7.4}, "spread_across_methods_in_powers_of_ten": 1.8, "in_ωB97M-V": {"set_by": "the products' parting", "ΔH_kJ_per_mol": 86, "log10_of_the_prefactor_of_exp(−ΔH/RT)_per_s": 17.5}}, "300 °C": {"log10_of_the_rate_per_s": {"ωB97M-V": 9.7, "PBE0-D3(BJ)": 10.7, "r²SCAN-D4": 10.2, "ωB97M(2)": 9.4, "CCSD(T)": 9.2}, "spread_across_methods_in_powers_of_ten": 1.5, "in_ωB97M-V": {"set_by": "the products' parting", "ΔH_kJ_per_mol": 84, "log10_of_the_prefactor_of_exp(−ΔH/RT)_per_s": 17.4}}, "400 °C": {"log10_of_the_rate_per_s": {"ωB97M-V": 10.9, "PBE0-D3(BJ)": 11.7, "r²SCAN-D4": 11.3, "ωB97M(2)": 10.6, "CCSD(T)": 10.4}, "spread_across_methods_in_powers_of_ten": 1.3, "in_ωB97M-V": {"set_by": "the products' parting", "ΔH_kJ_per_mol": 83, "log10_of_the_prefactor_of_exp(−ΔH/RT)_per_s": 17.3}}}, "species": [{"species": "WOF4(OMe2)", "name": "(dimethyl ether)tetrafluorooxotungsten", "formula": "C2H6F4O2W", "spin": "singlet", "starts_relaxed": {"by the learned potential": 40, "by DFT, until clearly higher": 1}, "in_PBE0-D3(BJ)": {"bonds_to_the_centre": [{"ligand": "O", "count": 1, "distances_Å": {"W–O": 1.672}, "bond_order": 1.95, "relaxed_force_constant_N_per_m": 1013, "ligand's_intrinsic_charge_e": -0.48}, {"ligand": "F", "count": 4, "distances_Å": {"W–F": 1.855}, "bond_order": 0.74, "relaxed_force_constant_N_per_m": 452, "ligand's_intrinsic_charge_e": -0.47}, {"ligand": "OMe2", "count": 1, "distances_Å": {"W–O": 2.365}, "bond_order": 0.18, "relaxed_force_constant_N_per_m": 67, "ligand's_intrinsic_charge_e": 0.12}], "angles_degrees": {"F–W–F": [88, 89, 158], "F–W–O": [78, 80, 101], "O–W–O": [179]}, "centre's_charge_e": {"intrinsic": 2.25, "Bader": 3.32}, "dipole_moment_D": 4.75, "highest_filled_level_eV": -9.12, "orbital_gap_eV": 5.98, "zero_point_energy_kJ_per_mol": 250.4, "entropy_at_298_K_J_per_mol_K": 452, "strongest_harmonic_infrared_bands_[cm⁻¹,km/mol]": [[673, 433], [948, 126], [1091, 163], [1119, 65], [3045, 67]], "atoms_Å": "W 0.000 0.000 0.000; O 1.270 0.765 -0.773; F -1.229 -0.134 -1.383; F -0.969 1.463 0.613; F 0.443 -1.781 -0.268; F 0.687 -0.167 1.719; C -3.087 -0.506 1.121; O -1.799 -1.102 1.068; C -1.566 -2.004 2.140; H -3.176 0.131 2.004; H -3.847 -1.291 1.149; H -3.211 0.091 0.223; H -0.602 -2.475 1.970; H -1.551 -1.468 3.092; H -2.351 -2.763 2.150"}}, {"species": "WOF4", "name": "tetrafluorooxotungsten", "formula": "F4OW", "spin": "singlet", "starts_relaxed": {"by the learned potential": 16, "by DFT, until clearly higher": 3}, "in_PBE0-D3(BJ)": {"bonds_to_the_centre": [{"ligand": "O", "count": 1, "distances_Å": {"W–O": 1.666}, "bond_order": 1.96, "relaxed_force_constant_N_per_m": 1038, "ligand's_intrinsic_charge_e": -0.49}, {"ligand": "F", "count": 4, "distances_Å": {"W–F": 1.843}, "bond_order": 0.77, "relaxed_force_constant_N_per_m": 486, "ligand's_intrinsic_charge_e": -0.45}], "angles_degrees": {"F–W–F": [86, 149], "F–W–O": [105]}, "centre's_charge_e": {"intrinsic": 2.3, "Bader": 3.28}, "dipole_moment_D": 0.4, "highest_filled_level_eV": -11.69, "orbital_gap_eV": 7.7, "zero_point_energy_kJ_per_mol": 34.0, "entropy_at_298_K_J_per_mol_K": 340, "strongest_harmonic_infrared_bands_[cm⁻¹,km/mol]": [[239, 43], [302, 13], [705, 451], [744, 46], [1106, 109]], "atoms_Å": "W 0.000 0.000 0.000; O -1.034 -1.286 0.222; F -0.773 1.410 0.900; F 1.381 -0.655 -1.030; F -0.579 0.834 -1.538; F 1.187 -0.078 1.408"}}, {"species": "Me2O", "name": "dimethyl ether", "formula": "C2H6O", "smiles": "COC", "spin": "singlet"}], "run_times": ["search over shapes, conformers and spins, with the learned potential OrbMol-v2, 3 runs (6 to 15 atoms): 13 to 94 s each on 4 vCPUs (AMD EPYC).", "PBE0-D3(BJ) relaxations and vibrations, in the DFT code (15 atoms): 470 s on 8 vCPUs (AMD EPYC).", "single points in four functionals, with PBE0's charges and bond orders, in the DFT code (15 atoms): 189 s on 8 vCPUs (AMD EPYC).", "PBE0-D3(BJ) relaxations and vibrations, in the DFT code, 2 runs (6 to 9 atoms): 11 to 369 s each on 4 vCPUs (AMD EPYC).", "single points in four functionals, with PBE0's charges and bond orders, in the DFT code, 2 runs (6 to 9 atoms): 22 to 45 s each on 4 vCPUs (AMD EPYC).", "PBE0 single points without and with spin–orbit coupling, in the DFT code (15 atoms): 18 s on 8 vCPUs (AMD EPYC).", "CCSD(T) in a triple-zeta basis, and MP2 in a quadruple-zeta one, in the DFT code, 2 runs (6 to 15 atoms): 30 to 867 s each on 16 vCPUs (AMD EPYC).", "PBE0 single points without and with spin–orbit coupling, in the DFT code, 2 runs (6 to 9 atoms): 4 to 8 s each on 4 vCPUs (AMD EPYC).", "CCSD(T) in a triple-zeta basis, and MP2 in a quadruple-zeta one, in the DFT code (9 atoms): 9 s on 8 vCPUs (AMD EPYC).", "PBE0-D3(BJ) single points of the two unrelaxed fragments, in the DFT code (6 atoms): 14 s on 4 vCPUs (AMD EPYC)."]}